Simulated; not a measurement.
{"formula": "RhSF", "space_group": "P3m1", "property": "point defect", "of": {"defect": "P on S's site"}, "method": {"name": "r²SCAN+rVV10 supercell at one k-point, searched from several starting structures in PBEsol, corrected for its size, and set against HSE06's band edges", "program": "VASP 6.6.1, with our DFT code for the band edges and the permittivity, and pydefect 0.10.1 for the correction", "known_error": "Twenty-four acceptors' levels were 0.26 eV from measured ones on average, and mostly too deep; formation energies were 0.5 eV off for Schottky and Frenkel pairs, nearly all in halides, and a like calculation of neutral oxygen vacancies was 0.8 eV off."}, "notes": ["Charges from +1 to −1 were calculated, in a supercell of 54 atoms whose images lie 9.8 Å apart. There, at one mean-value k-point, away from Γ, VASP relaxed nine defect structures with PBEsol, and then, with r²SCAN+rVV10, the best at each charge that the defect held. A relaxation stops, often at its first step in the second functional, once it is predicted to gain under 4 meV more in the first or 8 meV in the second, and that gain is counted. One that runs out of steps may have up to 50 meV left. The size correction (after Kumagai and Oba) uses a static permittivity of 5.0 to 17.5 by axis.", "F₂ is taken as no richer than at 1000 K and 1 bar, and all else is at 0 K.", "The remaining notes are on the crystal's structure and ground state.", "In our tests on compounds of Rh, Ir, Pd, Pt or Au with oxygen or a halogen, the gap in r²SCAN+rVV10 was typically 30 to 50% narrower than HSE06's, which may itself be too wide."], "caution": "Some of these results are doubtful; see the notes after them.", "structure": {"cell": {"a": 3.276, "c": 4.817}, "sites": [["Rh", "1a", 0, 0, 0], ["S", "1b", "1/3", "2/3", 0.2467], ["F", "1c", "2/3", "1/3", 0.7524]], "relaxed_in": "r²SCAN+rVV10", "starting_structure": "a guess, made by putting other elements into another crystal's structure, and relaxing or resizing it with learned potentials"}, "values": {"host_band_gap_eV": 2.05, "stable_charges": [1, 0, -1], "transition_levels": [{"charges": "+1/0", "above_valence_band_eV": 0.36, "below_conduction_band_eV": 1.68}, {"charges": "0/-1", "above_valence_band_eV": 1.07, "below_conduction_band_eV": 0.98}], "formation_energy_with_fermi_level_at_valence_band_top_eV": {"+1": 3.95, "0": 4.32, "-1": 5.39}, "formation_energy_with_fermi_level_in_mid_gap_eV": 4.32, "growth_for_these_energies": {"favours_the_defect": "most", "chemical_potentials_from_elements_at_0_K_eV": {"P": -4.68, "S": -1.2}, "in_equilibrium_with": ["elemental Rh", "solid PF₅ from the Materials Project", "solid Rh₁₇S₁₅ from the Materials Project"]}, "unpaired_electrons": {"+1": 0, "0": 1, "-1": 0}, "capture_of_a_carrier": {"charge_before": -1, "captures": "hole", "zero_phonon_line_eV": 1.07, "relaxation_energy_eV": 0.37, "mean_phonon_energy_meV": 28, "huang_rhys_factor": 13.5, "classical_barrier_to_nonradiative_capture_eV": 0.33, "emission_peak_if_radiative_eV": 0.7, "emission_width_at_300_K_eV": 0.34}}, "ground_state": {"method": "r²SCAN+rVV10", "program": "our DFT code", "energy_above_hull_meV_per_atom": 0, "magnetic_order": "none"}, "notes_on_the_results": {"notes": ["Aligned by the mean electrostatic potential, HSE06's valence-band top lies 0.64 eV below r²SCAN+rVV10's, and its conduction-band bottom 0.24 eV above r²SCAN+rVV10's, whose gap is 1.17 eV with the supercell's settings. Unless it is said below, a deep level stays put while those edges move, so its depth changes by that edge's shift.", "At a charge of −1, it has 3 Rh at 2.26 Å, where S had 3 Rh at 2.23 Å. At a charge of 0, with one unpaired electron and 84% of the atoms' spin on one P and three Rh, it has 3 Rh at 2.19 Å, where S had 3 Rh at 2.23 Å. At a charge of +1, it has 3 Rh at 2.14 Å, where S had 3 Rh at 2.23 Å.", "At a charge of −1 the defect can capture a hole from the valence-band top, which frees 1.07 eV. The atoms then move, by 2.6 amu^½ Å in mass-weighted distance, and give 0.37 eV to phonons, so the emission peaks at 0.70 eV. Of that relaxation, 0.07 eV is the correction for the cell's size, mostly for the ions' polarisation beyond it. The motion and its forces are only those within the cell. By the forces that set off that motion, the phonons' mean energy is 28 meV, and so the Huang–Rhys factor is 13. That makes the band 0.24 eV wide at half its height in the cold, and 0.34 eV at 300 K. The two states' parabolas cross 0.33 eV up, which is the classical barrier to capture without light. Any error in HSE06's gap passes into these energies. Stiff modes rule the phonons' mean energy, so the Huang–Rhys factor is a lower bound. In our tests in GaN, this method's emission peaks were 0.15 to 0.9 eV too low.", "These further numbers aren't settled. At a charge of 0 the search for a trapped hole found one that is bound by 0.71 eV, but only 20% of it lies on its leading atom. The distortion that traps the hole costs 0.36 eV, so that its light would peak at 0.97 eV.", "The level (+1/0) lies inside r²SCAN's own valence band, and would leave the gap if it moved with that edge to HSE06's. Only the nearest neighbours are listed, so longer bonds may be left out."]}, "run_times": {"this_property": ["Our DFT code, r²SCAN single point, 2 runs (3 atoms): 3 s (972 k-points) and 4 s (240 k-points) on 4 vCPUs.", "Our DFT code, r²SCAN single point with band energies, 3 runs (3 atoms, 240 k-points): from 3 s (bands at 17 k-points) to 6 s (bands at 193 k-points) on 4 vCPUs (AMD EPYC), summing to 13 s.", "Our DFT code, HSE06 single point with band energies (3 atoms, 384 k-points, bands at 3 k-points): 14 s on 16 vCPUs (Intel Xeon).", "Our DFT code, r²SCAN single point with band energies (3 atoms, 450 k-points, bands at 4 k-points): 7 s on 4 vCPUs (Intel Xeon).", "Our DFT code, r²SCAN DFPT Γ-point phonons, permittivity and Born charges with their ground state (3 atoms, 384 k-points, further k-points of its own for the field's response): 19 s on 4 vCPUs (Intel Xeon).", "pydefect, finite-size charge corrections, 14 runs: 2 to 4 s each on 4 vCPUs, summing to 35 s.", "Its runs, timed or not, include those on the perfect crystal, and any on an element, but not those behind its hull of competing phases."]}}